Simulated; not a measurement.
{"formula": "Li3MnTeO6", "space_group": "C2", "property": "relaxed structure and formation energy", "method": {"name": "r²SCAN+U (U = 1.7 eV on Mn)", "program": "dft", "known_error": "On oxides and halides with a U in our tests, it missed measured formation enthalpies by 0.03 eV per atom and volumes by 1% on average. Its competing phases and elements may have used any of our builds. Put on one zero, their energies agreed within 0.13 meV per atom in nine of ten, but about one magnetic run in fifty ended in another state."}, "notes": ["A learned potential took the relaxation's first steps, and DFT finished it. No distortion of lower symmetry was looked for, except any that an order of spins or orbitals brings, so the crystal may be unstable against one.", "The values with spin–orbit coupling rest on a further run, with no atom moved and the spins started along c. All the others leave it out.", "The hull is built from a list of measured and predicted phases of these elements, in the same method. Most of those were relaxed by a learned potential and then loosely by DFT, which in a few left the potential's cell as it was.", "The energies of the metals with a U, and of O₂, F₂ and Cl₂, each have a shift that is fitted to measured formation enthalpies.", "A label such as Li1 counts that element's sites, in the structure's order.", "The formation energy is relative to bcc Li, Mn's fitted energy, trigonal Te and O₂'s fitted energy.", "Our list of phases has no other structure of this formula, so none was compared.", "Its gap is called direct or indirect in the zone of the magnetic cell, which is twice as large as the crystal's primitive cell and folds its bands.", "In our tests on oxides, the gap in r²SCAN with a U missed measured ones by 0.5 eV on average, and was about as often too wide as too narrow.", "r²SCAN+U can choose the wrong magnetic order, or give one to a crystal that really has none."], "caution": "Some of these results are doubtful; see the notes after them.", "values": {"formation_energy_eV_per_atom": -1.915, "energy_above_hull_meV_per_atom": 18, "band_gap_eV": 2.04, "gap_is_direct": false, "least_direct_gap_eV": 2.05, "density_g_per_cm3": 4.41, "volume_Å3_per_atom": 10.25, "magnetic_order": "antiferromagnetic", "kind_of_order_is_decided_in_this_method": true, "net_moment_μB_per_formula_unit": 0.0, "formation_energy_with_spin_orbit_eV_per_atom": -1.909, "band_gap_with_spin_orbit_eV": 2.04, "dimensions_of_bonding": 3, "is_polar": true, "nearest_neighbours_Å": {"Te–O": 1.89, "Mn–O": 1.92, "Li–O": 2.03}, "neighbours": {"Li1 and Li2": "6 O at 2.04 to 2.32 Å [LiO₆ octahedron, uneven bonds, angles 76 to 109°]", "Li3": "6 O (4 at 2.03 and 2 at 2.36 Å) [LiO₆ octahedron, uneven bonds, angles 78 to 104°]", "Mn": "6 O (2 at 1.92, 2 at 1.95 and 2 at 2.30 Å) [MnO₆ octahedron, uneven bonds, angles 78 to 102°]", "Te": "6 O (2 at 1.89, 2 at 1.94 and 2 at 1.97 Å) [TeO₆ octahedron, angles 80 to 95°]", "O1 and O3": "1 Mn at 1.92 to 1.95 Å, 1 Te at 1.94 to 1.97 Å and 3 Li at 2.03 to 2.36 Å", "O2": "1 Te at 1.89 Å, 3 Li (1 at 2.03, 1 at 2.04 and 1 at 2.18 Å) and 1 Mn at 2.30 Å"}, "shortest_distances_of_other_pairs_Å": {"Li–Mn": 2.8, "Li–Li": 2.9}, "lowest_mixture_of_other_formulas": [{"formula": "Li2MnTeO6", "space_group": "P-31c", "share_of_atoms": 0.455, "formation_energy_eV_per_atom": -1.824, "structure_is_from": "our own calculations"}, {"formula": "Li2MnO3", "space_group": "C2/m", "share_of_atoms": 0.273, "formation_energy_eV_per_atom": -2.198, "structure_is_from": "the Materials Project"}, {"formula": "Li2TeO3", "space_group": "C2/c", "share_of_atoms": 0.273, "formation_energy_eV_per_atom": -1.848, "structure_is_from": "the Materials Project"}], "energy_above_that_mixture_meV_per_atom": 18}, "structure": {"cell": {"a": 5.421, "b": 8.6, "c": 5.264, "beta": 113.22}, "sites": [["Li", "2a", 0, 0, 0], ["Li", "2a", 0, 0.3803, 0], ["Li", "2b", 0, 0.8524, 0.5], ["Mn", "2b", 0, 0.5271, 0.5], ["Te", "2b", 0, 0.1833, 0.5], ["O", "4c", 0.2011, 0.3587, 0.7273], ["O", "4c", 0.2227, 0.0289, 0.736], ["O", "4c", 0.2335, 0.183, 0.2997]], "relaxed_in": "r²SCAN+U (U = 1.7 eV on Mn)", "before_relaxation": {"source": "a calculated one from the Open Quantum Materials Database", "space_group": "C2", "cell": {"a": 5.348, "b": 8.708, "c": 5.175, "beta": 112.22}, "sites": [["Li", "2a", 0, 0, 0], ["Li", "2a", 0, 0.37, 0], ["Li", "2b", 0, 0.8505, 0.5], ["Mn", "2b", 0, 0.5241, 0.5], ["Te", "2b", 0, 0.1814, 0.5], ["O", "4c", 0.2062, 0.3557, 0.7301], ["O", "4c", 0.2252, 0.0271, 0.7387], ["O", "4c", 0.2351, 0.1818, 0.289]]}}, "notes_on_the_results": {"notes": ["Through their 6 O, Li1 and Li2 each share edges with 5 Li, 2 Mn and 2 Te, and corners with 2 Li (Li–O–Li 164 to 169°), 2 Mn and 2 Te. Through its 6 O, Li3 shares edges with 4 Li, 3 Mn and 3 Te, and corners with 4 Li (Li–O–Li 164 to 169°). Through its 6 O, Mn shares edges with 7 Li and 3 Te, and corners with 4 Li. Through its 6 O, Te shares edges with 7 Li and 3 Mn, and corners with 4 Li.", "Occupations of the d shells' natural orbitals, out of 1 for each spin, with U = 1.7 eV on Mn: Mn, majority 1.00 × 2, 0.99 × 2, 0.46 and minority 0.26, 0.15, 0.09, 0.07, 0.06.", "The electrons with a U may settle in several states, and this is the lowest that a search found in this cell."]}, "run_times": {"relaxation_and_ground_state": ["The learned potential PET-OMat, first guess at the structure, which DFT may not use (11 atoms): 9 s on 4 vCPUs (AMD EPYC).", "r²SCAN+U single point, 9 runs (spin-polarised): from 6 s (11 atoms, 63 k-points, light settings) to 17 s (22 atoms, 30 k-points, light settings) on 4 vCPUs, summing to 87 s.", "r²SCAN+U single point, 5 runs (spin-polarised): from 7 s to 22 s (both of those: 22 atoms, 32 k-points, light settings) on 16 vCPUs, summing to 65 s.", "r²SCAN+U search for the lowest filling of the orbitals, 2 runs (spin-polarised, light settings): 17 s (11 atoms, 3×3×3 k-mesh) and 17 s (22 atoms, 12 k-points) on 4 vCPUs (Intel Xeon).", "r²SCAN+U relaxation (11 atoms, 84 k-points, spin-polarised, 8 steps): 24 s on 16 vCPUs (Intel Xeon).", "r²SCAN+U single point with band energies, 3 runs (22 atoms, spin-polarised): from 6 s (30 k-points, bands at 14 k-points) to 34 s (256 k-points, bands at 108 k-points) on 16 vCPUs (AMD EPYC), summing to 63 s.", "r²SCAN+U+SOC single point with band energies (22 atoms, 30 k-points, bands at 14 k-points): 14 s on 16 vCPUs (AMD EPYC).", "Together these used 53 vCPU-minutes."]}}